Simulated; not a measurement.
{"formula": "Rh2CuSn", "space_group": "Fm-3m", "property": "relaxed structure and ground state", "method": {"name": "vdW-DF3-opt2", "program": "VASP 6.6.1", "in_general": "The crystal is relaxed with density functional theory in VASP, a plane-wave PAW code, using vdW-DF3-opt2, a nonlocal van der Waals functional, with spin. DFT starts from a learned potential's guess (PET-MAD or PET-OMat) where that lies near the starting structure, and from the starting structure too where the guess goes far. A few collinear magnetic orders are tried wherever a moment survives, and the relaxation keeps the starting symmetry unless such an order lowers it. All this is at 0 K, for perfectly ordered crystals, without zero-point energy, spin–orbit coupling or a Hubbard U. VASP gives the energies, forces and stresses, and our own optimiser moves the atoms and the cell, with the stress corrected for the finite cutoff."}, "values": {"volume_Å3_per_atom": 14.69, "density_g_per_cm3": 10.97, "formation_energy_eV_per_atom": -0.329, "band_gap_eV": 0.0, "magnetic_order": "none"}, "structure": {"cell": {"a": 6.171}, "sites": [["Rh", "8c", 0.25, 0.25, 0.25], ["Cu", "4a", 0, 0, 0], ["Sn", "4b", 0.5, 0.5, 0.5]], "relaxed_in": "vdW-DF3-opt2", "starting_structure": "a measured one from the Crystallography Open Database", "before_relaxation": {"space_group": "Fm-3m", "cell": {"a": 6.146}, "sites": [["Rh", "8c", 0.25, 0.25, 0.25], ["Cu", "4a", 0, 0, 0], ["Sn", "4b", 0.5, 0.5, 0.5]]}}, "measured": ["Measured at an unlisted temperature: a = 6.146 Å (Suits, Solid State Communications 18, 423, 1976; COD 1525353). The relaxed volume is 1.2% larger."], "notes_on_the_results": {"notes": ["Relaxed Rh₂CuSn: space group Fm-3m, 4 atoms in the primitive cell, 14.69 Å³ per atom, 10.97 g/cm³", "Neighbours: Rh has 4 Cu at 2.67 Å, 4 Sn at 2.67 Å and 6 Rh at 3.09 Å. Cu has 8 Rh at 2.67 Å and 6 Sn at 3.09 Å. Sn has 8 Rh at 2.67 Å and 6 Cu at 3.09 Å.", "Formation energy: −0.329 eV per atom, from fcc Rh (space group Fm-3m), fcc Cu (space group Fm-3m) and white Sn (space group I4_1/amd; vdW-DF3-opt2 puts this form 13 meV per atom lower than grey Sn).", "Magnetism: no moments. No lower state came from starting with parallel spins.", "Band gap (vdW-DF3-opt2): none, so it is a metal. The density of states at the Fermi level, averaged over about 0.1 eV, is 0.41 per eV per atom."]}, "run_times": {"this_calculation": ["VASP, vdW-DF3-opt2 single point, 3 runs (4 atoms, light settings): from 18 s (432 k-points) to 28 s (432 k-points, spin-polarised) on 16 vCPUs, summing to 68 s.", "The learned potential PET-OMat, finite-difference Hessian to precondition DFT's relaxation, 2 runs (4 atoms): 7 s each on 4 vCPUs (Intel Xeon).", "VASP, vdW-DF3-opt2 relaxation, 2 runs (4 atoms): 73 s (7×7×7 k-mesh, 4 steps) and 78 s (12×12×12 k-mesh, 3 steps) on 16 vCPUs.", "VASP, vdW-DF3-opt2 single point with band energies (4 atoms, 9×9×9 k-mesh, bands at 72 k-points): 35 s on 16 vCPUs (AMD EPYC).", "Together these used 69 vCPU-minutes."]}}